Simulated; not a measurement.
{"formula": "C2H10Br2N4OS2", "space_group": "P2/c", "property": "spin–orbit splittings at the band edges", "method": {"name": "r²SCAN with spin–orbit coupling", "program": "dft", "known_error": "In our tests on 11 semiconductors with no atom heavier than tellurium, r²SCAN's split-off energies were typically 5% under the measured ones (in Carrier and Wei, arXiv:cond-mat/0403409), while its gaps are usually too narrow, and its spin splittings have had only one test against measurement (Sakano et al., arXiv:1205.3005)."}, "notes": ["The bands, and so the gap, were made self-consistent with spin–orbit coupling, with no atom moved.", "The crystal has an inversion, which with time reversal keeps every level twofold, so no band's spins are split.", "Coordinates of k are in the reciprocal axes of the conventional cell.", "The remaining notes are on the crystal's structure and ground state.", "In a crystal of molecules, the gap in r²SCAN+rVV10 was typically 35 to 45% narrower than by G₀W₀ in our tests."], "values": {"r²SCAN_gap_without_the_coupling_eV": 3.53, "r²SCAN_gap_with_the_coupling_eV": 3.46, "valence_top_at": "zone-boundary point k = (0.5, 0.5, 0)", "conduction_bottom_at": "zone-boundary point k = (0.5, 0, 0)", "valence_spin_splitting_meV": 0, "valence_spin_splitting_coefficient_α_eV_Å": 0, "conduction_spin_splitting_meV": 0, "conduction_spin_splitting_coefficient_α_eV_Å": 0}, "structure": {"cell": {"a": 8.607, "b": 4.92, "c": 12.242, "beta": 99.13}, "sites": [["C", "4g", 0.3205, 0.0896, 0.1458], ["H", "4g", 0.0624, 0.3399, 0.8035], ["H", "4g", 0.0967, 0.0313, 0.1732], ["H", "4g", 0.1224, 0.2779, 0.073], ["H", "4g", 0.3732, 0.3593, 0.0348], ["H", "4g", 0.4628, 0.1796, 0.3952], ["O", "2e", 0, 0.7816, 0.25], ["N", "4g", 0.1698, 0.1425, 0.1319], ["N", "4g", 0.4192, 0.2157, 0.0922], ["S", "4g", 0.3814, 0.1694, 0.7454], ["Br", "4g", 0.2027, 0.3625, 0.4267]], "relaxed_in": "r²SCAN+rVV10", "starting_structure": "a measured one from the Crystallography Open Database"}, "ground_state": {"method": "r²SCAN+rVV10", "program": "dft", "energy_above_hull_meV_per_atom": 95, "magnetic_order": "none"}, "notes_on_the_results": {"notes": ["Without the coupling, neither edge is a threefold level that lies clear of the other bands, so no split-off energy is given."]}, "run_times": {"this_property": ["r²SCAN single point, 2 runs (42 atoms): 7 s (24 k-points) and 13 s (80 k-points) on 16 vCPUs (AMD EPYC).", "r²SCAN single point with band energies, 3 runs (42 atoms, 24 k-points): from 8 s (bands at 10 k-points) to 15 s (bands at 61 k-points) on 16 vCPUs (AMD EPYC), summing to 36 s.", "r²SCAN+SOC single point with band energies (42 atoms, 24 k-points, with a search for the band edges over many further k-points): 17 s on 16 vCPUs (AMD EPYC).", "Together these used 19 vCPU-minutes."]}}